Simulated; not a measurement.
{"formula": "CdS", "space_group": "P6_3mc", "property": "the optical frequencies, with the atoms that move in each", "method": {"name": "lattice dynamics at Γ, starting from the crystal as relaxed in revTPSS", "program": "VASP 6.6.1", "run_in": "revTPSS", "as_run": ["VASP calculated the vibrations at Γ from displacements in revTPSS, for the relaxed crystal."], "in_general": "The harmonic frequencies at the zone centre of the primitive cell are calculated in the ground state's own method and magnetic order, for a metal or an insulator. They leave out the longitudinal shift, anharmonicity and the rest of the zone, so they can't show that a crystal is stable. Against 15 or more crystals' measurements, r²SCAN's and HSE06's highest frequency was typically 2 or 3% off, more if soft. Our DFT code gives the force constants, or VASP the forces on displaced atoms, from which our own scripts take them. The scripts impose the crystal's symmetry and the acoustic sum rule, and find the modes."}, "notes": ["VASP calculated the vibrations at Γ from displacements in revTPSS, for the relaxed crystal."], "values": {"lowest_optical_vibration_at_Γ_in_cm⁻¹": 39, "highest_vibration_at_Γ_without_the_longitudinal_shift_in_cm⁻¹": 285}, "structure": {"cell": {"a": 4.184, "c": 6.765}, "sites": [["Cd", "2b", "1/3", "2/3", 0], ["S", "2b", "1/3", "2/3", 0.3783]], "relaxed_in": "revTPSS", "starting_structure": "a measured one from the Crystallography Open Database"}, "notes_on_the_results": {"notes": ["Optical vibrations at Γ in cm⁻¹, each with the element that has the largest share of its kinetic energy: 39 (×2, 83% Cd), 128 (97% Cd), 213 (78% S), 223 (×2, 78% S), 237 (×2, 83% S), 285 (97% S). In a polar crystal these are the transverse frequencies.", "Each element's frequency in cm⁻¹, if one of its atoms moved in every primitive cell, all in step, with the other atoms held, as a root mean square over sites and directions: Cd 109 and S 218. The root mean square of all the frequencies at Γ, with the three acoustic ones as zero, is 173 cm⁻¹."]}, "run_times": {"this_calculation": ["VASP, revTPSS forces in one displaced cell for Γ phonons, 8 runs (4 atoms): from 63 s (320 k-points) to 2.9 min (1,152 k-points) on 16 vCPUs, summing to 16 min."]}}